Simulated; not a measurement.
{"formula": "Ga2I3", "space_group": "P2_1/c", "property": "band gap", "method": {"name": "HSE06, without phonons or spin–orbit coupling, but for the values that name the coupling", "program": "dft", "known_error": "In our tests on 31 oxides and halides of Zn, Cd, Ga, In, Ge, Sn or Sb, HSE06's gap was nearly always narrower than the measured one, by 0.55 eV on average."}, "notes": ["HSE06's band edges were sought on its k-mesh, at points where the ground state's bands lie at or near their edges, and where its own levels pointed to a narrower gap. So a place that symmetry doesn't fix is usually taken from those bands, and is only rough.", "The change that spin–orbit coupling makes to the gap is from HSE06 made self-consistent with it.", "Coordinates of k are in the reciprocal axes of the conventional cell."], "structure": {"cell": {"a": 7.605, "b": 8.494, "c": 13.578, "beta": 123.12}, "sites": [["Ga", "4e", 0.1254, 0.0987, 0.0593], ["Ga", "4e", 0.2511, 0.6277, 0.2939], ["I", "4e", 0.0604, 0.6629, 0.9146], ["I", "4e", 0.3134, 0.2026, 0.9576], ["I", "4e", 0.4145, 0.5132, 0.7639]], "relaxed_in": "r²SCAN+rVV10", "starting_structure": "a calculated one from the Materials Project"}, "values": {"band_gap_eV": 3.0, "gap_type": "indirect", "valence_top_at": "near k = (0, 0.25, 0)", "conduction_bottom_at": "zone-boundary point k = (0, 0.5, 0.5)", "least_direct_gap_eV": 3.05, "least_direct_gap_at": "near k = (0, 0.25, 0)", "band_gap_with_spin_orbit_eV": 2.93, "least_direct_gap_with_spin_orbit_eV": 2.97}, "ground_state": {"method": "r²SCAN+rVV10", "program": "dft", "energy_above_hull_meV_per_atom": 9, "band_gap_eV": 2.52, "band_gap_with_spin_orbit_eV": 2.45, "magnetic_order": "none"}, "run_times": {"this_property": ["HSE06 single point with band energies (20 atoms, 18 k-points, bands at 11 k-points): 30 s on 32 vCPUs (AMD EPYC).", "HSE06 single point with band energies (20 atoms, 6 k-points, bands at 1 k-point): 16 s on 16 vCPUs (AMD EPYC).", "HSE06+SOC single point with band energies (20 atoms, 6 k-points, bands at 1 k-point): 1.9 min on 32 vCPUs (Intel Xeon).", "Together these used 80 vCPU-minutes."]}}